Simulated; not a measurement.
{"formula": "Ga4Sb3As", "space_group": "P-43m", "property": "Mössbauer parameters", "of": {"nucleus": "121Sb"}, "method": {"name": "r²SCAN+rVV10", "program": "dft", "known_error": "In our tests its isomer shifts missed 16 measured ones by 0.5 mm/s on average, and its quadrupole couplings missed 83 measured ones of various elements, three of them Sb's, by 10% in the median."}, "notes": ["The parameters are for atoms at rest. Velocities are for the γ ray of 37.13 keV. The coupling is eQVzz, for the ground level's tabulated quadrupole moment Q of −543 mb (Stone, IAEA, INDC(NDS)-0833, 2021).", "The isomer shift is against InSb, from the density at the nucleus by a straight line that is fitted to the measured shifts of 16 sites. In our tests that line put InSb itself at +0.47 mm/s, and not at zero. How well it ranks similar crystals hasn't been tested.", "Spin–orbit coupling is left out, which can move the gradients at and beside Sb. In our tests it moved some heavy elements' by next to nothing, and Bi's in Bi₂Se₃ by over half.", "The remaining notes are on the crystal's structure and ground state.", "With spin–orbit coupling a gap in r²SCAN+rVV10 is usually too narrow, so it needn't be nearer the real one than the gap without."], "caution": "The crystal's structure or ground state is in some doubt; see the notes after the results.", "values": {"sites": {"Sb": {"isomer_shift_mm_per_s": 0.84, "quadrupole_coupling_mm_per_s": 1.16, "Vzz_1e21_V_per_m2": -2.65, "asymmetry": 0, "Vzz_axis": "along ⟨100⟩"}}}, "structure": {"cell": {"a": 5.993}, "sites": [["Ga", "4e", 0.241, 0.241, 0.241], ["Sb", "3c", 0, 0.5, 0.5], ["As", "1a", 0, 0, 0]], "relaxed_in": "r²SCAN+rVV10", "starting_structure": "an ordered model of a disordered alloy, made by putting other elements into a structure from the Materials Project or the Crystallography Open Database and relaxing it with the learned potential PET-OMat"}, "ground_state": {"method": "r²SCAN+rVV10", "program": "dft", "energy_above_hull_meV_per_atom": 24, "magnetic_order": "none"}, "notes_on_the_results": {"notes": ["By Löwdin's projections, Sb's valence shell holds 1.40 s and 3.38 p electrons, of which the p orbital along the axis of Vzz holds 1.14 electrons, and the two across it 1.12 each on average. These counts move charge from anions to cations, so they compare only between sites with like neighbours, and to about 0.03 electron. In our tests an imbalance of under 0.2 electron followed the gradient poorly. In a few test crystals an s electron was worth about −19 mm/s of shift, and a p electron +1.", "The remaining notes are on the crystal's structure and ground state.", "In r²SCAN+rVV10, a gap as narrow as this crystal's is often half the real one, or less."]}, "run_times": {"this_property": ["r²SCAN+rVV10 single point with electric field gradients (8 atoms, 256 k-points): 6 s on 4 vCPUs (AMD EPYC).", "r²SCAN+rVV10 single point (8 atoms, 256 k-points): 11 s on 4 vCPUs (AMD EPYC).", "Together these used 68 vCPU-seconds."]}}